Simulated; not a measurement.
{"material": "amorphous SiO₂/largely crystalline HfO₂ with an oxide layer of 75% Al and 25% Po", "family": "dipole layers between amorphous silica and largely crystalline hafnia", "design": {"dopant": "Po", "codopant": "Al", "share": 75}, "added_cations_1e14_per_cm2": {"Al": 5.44, "Po": 1.81}, "method": "Learned potentials made this structure. NEP89 quenched the two films, and PET-MAD relaxed them, and then, with every mass set to 25 u, melted the middle of the stack at 5000 K, held it at 3200 K for 4.5 ps, cooled it to 1400 K in 9 ps and then to 100 K, and relaxed it. r²SCAN at 500 eV (PAW, Γ point, dipole correction) then relaxed it for up to 12 steps, towards 0.12 eV/Å. Atoms tagged 0 stayed where the potentials put them, and those tagged 2 moved as one body. The undoped stacks' and crystalline oxides' values were calculated beforehand in the DFT code, with the same PAW files. A threshold shift is the vacuum step of a blank, which is the same stack with a layer of HfO₂, less this stack's.", "check_against_measurements": "This method missed its check: for six elements, differences between mean shifts were 0.32 V off, where 0.25 was allowed and predicting no change gives 0.44. That supports a large change's direction, and not its size. The other quantities are unchecked. Measured with Al alone, in other stacks: +40 mV for each 10¹⁴/cm² (Suarez-Segovia et al., IEEE Electron Device Letters), and +0.12 V for 0.56 nm of its oxide (Zheng et al., IEEE Transactions on Electron Devices, 2022). No measured shift was compared for Po.", "limits": "There is no silicon channel, gate metal or fixed charge, and the layer was put at the interface by hand. The potentials have no explicit long-range electrostatics. PET-MAD's energies favour large dipoles more than r²SCAN's do, so it probably exaggerates differences between layers. The slab's free faces can set its gap. The melt's height is fixed by an assumed volume for each oxide, which the added thickness mostly repeats.", "note": "This is one small glass. Its step scatters from glass to glass by 0.6 to 1.2 V, depending on the layer, so only the mean of many is a prediction. A state's shares are as the DFT code divides it among the atoms, and another division would give other shares.", "zero_of_the_shifts": "The blank only adds HfO₂ to HfO₂, which should shift nothing, yet its vacuum step lies 0.26 ± 0.05 V from that of the stack with no layer, for an unknown cause. So the zero of these shifts is unsure by about that much, and those from the blank were mostly more negative than the measured ones.", "threshold_shift_of_all_cells_V": {"mean": -0.368, "standard_error": 0.079, "cells": 126, "mean_from_the_stack_with_no_layer": -0.106}, "r2SCAN": {"vacuum_step_hafnia_less_silica_eV": -0.771, "slab_gap_eV": 3.043, "highest_filled_state_shares": {"O": 0.95, "Si": 0.0, "Hf": 0.05, "Al": 0.0, "Po": 0.0}, "lowest_empty_state_shares": {"O": 0.48, "Si": 0.03, "Hf": 0.02, "Al": 0.01, "Po": 0.47}, "threshold_shift_V": -1.09, "largest_force_left_eV_per_angstrom": 0.112, "dopants": {"Al": {"effective_coordination_number": 3.93, "oxygen_bond_angstrom": 1.77, "share_of_its_oxygens_on_Si": 0.33, "share_of_its_oxygens_on_Hf": 0.5}, "Po": {"effective_coordination_number": 4.06, "oxygen_bond_angstrom": 2.121, "share_of_its_oxygens_on_Si": 0.38, "share_of_its_oxygens_on_Hf": 0.62}}, "Si_O_Si_bridges": 43, "oxygens_on_one_Si": 10, "O_O_bonds": 0}, "structure_from_the_learned_potentials": {"cell_angstrom": [10.5, 10.5, 29.0], "elements": "O O O O Si O Si O O O O O Si O O Si Si Si O Si Si O O O Si O Si O O Si O O O Si O O O O O Si Si O O Si O O O O O Si Si O O O O O O Si Si O Si O O O Si Si O O Si O O Si O Hf Hf O O O O O O O O O O O O Hf O O Hf Hf O O O Hf Hf O O Hf O Hf Hf O Hf Hf Hf Hf O O Hf O Hf O O O O O O O O O O Hf O O O O Hf Hf Hf Hf O O O O Hf O Hf O O Hf O O O Al O Po O O Al O Al O O O Al O Al O O O O Al Po", "tags": "010011110010000101000110111100010010000011101100100010111111000110101101212112222211122112221222111211121121112222121111211121222112122222212111111111111111111111111", "positions_angstrom": [[7.958, 3.794, 7.837], [6.244, 8.499, 10.191], [5.118, 6.359, 5.536], [9.864, 5.05, 6.286], [3.053, 9.338, 9.806], [0.74, 2.899, 10.063], [2.906, 4.394, 11.332], [7.787, 0.495, 13.134], [9.252, 0.925, 7.988], [0.346, 1.408, 5.855], [4.504, 4.274, 11.758], [6.62, 9.999, 7.85], [1.799, 3.466, 8.799], [5.679, 4.941, 7.625], [5.818, 0.955, 5.678], [8.509, 7.753, 14.966], [1.825, 1.175, 6.532], [5.125, 8.405, 11.367], [1.164, 7.209, 6.743], [4.845, 2.131, 6.228], [5.746, 4.946, 5.993], [6.285, 3.635, 9.891], [4.527, 1.788, 10.898], [1.703, 10.051, 6.538], [3.907, 0.573, 11.776], [5.022, 0.31, 16.455], [8.819, 6.389, 12.269], [8.096, 4.984, 12.464], [5.318, 7.782, 7.866], [0.31, 5.913, 7.317], [3.46, 8.271, 6.192], [9.996, 4.041, 14.316], [8.858, 8.914, 9.017], [5.643, 9.071, 8.8], [3.699, 8.084, 10.606], [2.117, 8.838, 8.617], [7.311, 4.863, 5.528], [4.976, 3.59, 5.476], [1.847, 2.175, 7.82], [2.095, 8.552, 7.018], [9.558, 7.552, 9.63], [9.454, 9.045, 15.198], [7.781, 0.622, 10.314], [9.296, 1.217, 6.358], [8.362, 7.505, 13.349], [3.037, 3.791, 9.78], [4.357, 10.012, 9.117], [9.771, 6.56, 8.343], [8.574, 6.916, 10.739], [6.4, 3.652, 8.309], [5.002, 7.804, 6.266], [8.697, 2.614, 5.782], [0.496, 7.768, 10.441], [8.28, 0.032, 5.809], [10.289, 0.432, 10.328], [9.183, 2.354, 11.808], [2.281, 5.862, 11.01], [9.023, 0.049, 9.352], [7.807, 1.327, 11.781], [10.463, 6.151, 12.387], [6.719, 10.214, 6.213], [3.318, 1.574, 5.955], [5.481, 2.404, 7.738], [2.634, 10.46, 10.904], [0.219, 1.787, 11.155], [8.514, 4.124, 6.34], [5.015, 9.897, 11.994], [6.064, 8.851, 5.588], [5.448, 3.092, 11.148], [6.654, 2.487, 12.089], [1.253, 4.799, 8.05], [1.191, 6.891, 11.637], [6.337, 2.348, 21.7], [8.774, 9.744, 19.432], [7.802, 2.345, 23.093], [7.014, 9.369, 18.481], [10.163, 3.975, 19.928], [1.084, 5.848, 21.703], [1.084, 9.352, 21.7], [1.087, 2.351, 21.71], [9.06, 9.361, 21.502], [3.848, 7.602, 23.459], [7.741, 3.04, 14.593], [2.557, 9.888, 18.204], [6.413, 5.491, 16.658], [6.654, 4.093, 23.522], [3.811, 9.362, 21.504], [9.921, 2.291, 18.79], [3.995, 8.496, 14.656], [3.846, 4.1, 23.47], [5.224, 7.596, 21.993], [7.806, 5.845, 23.092], [2.56, 7.648, 19.534], [1.409, 7.601, 23.512], [9.062, 2.349, 21.511], [5.218, 0.598, 21.992], [6.555, 7.549, 17.53], [4.654, 8.344, 17.537], [5.026, 0.478, 19.699], [10.468, 0.601, 21.995], [10.356, 0.574, 19.882], [3.446, 9.534, 16.262], [4.091, 9.128, 19.367], [6.659, 7.596, 23.518], [3.633, 5.839, 19.457], [6.221, 1.049, 17.962], [7.806, 9.35, 23.089], [3.196, 2.745, 19.498], [8.129, 1.152, 18.887], [1.72, 2.737, 15.102], [2.556, 5.848, 23.089], [6.334, 9.347, 21.703], [2.555, 2.349, 23.097], [9.094, 4.1, 23.466], [2.278, 4.423, 19.696], [1.402, 0.598, 23.521], [4.309, 2.384, 17.916], [2.05, 7.72, 12.776], [9.829, 9.407, 17.774], [9.28, 4.111, 17.67], [9.093, 0.597, 23.467], [8.905, 6.286, 15.605], [5.139, 7.426, 19.864], [9.641, 5.78, 19.135], [6.651, 0.598, 23.518], [10.207, 7.756, 19.823], [3.844, 0.601, 23.466], [1.406, 4.102, 23.524], [10.471, 7.601, 21.99], [5.037, 3.943, 16.824], [1.086, 8.362, 18.32], [10.47, 4.098, 21.998], [7.977, 6.621, 18.587], [9.061, 5.851, 21.506], [9.098, 7.602, 23.459], [3.814, 5.846, 21.506], [2.555, 9.353, 23.087], [3.811, 2.353, 21.511], [5.218, 4.094, 21.997], [5.288, 7.249, 12.46], [6.335, 5.844, 21.707], [8.184, 4.501, 16.112], [2.066, 7.926, 16.579], [6.747, 2.912, 17.212], [7.11, 8.105, 15.756], [1.332, 1.706, 16.523], [3.514, 5.438, 17.379], [3.653, 6.807, 13.711], [0.965, 1.469, 12.535], [10.118, 1.363, 16.756], [2.027, 1.386, 13.95], [4.826, 4.166, 19.792], [8.767, 3.586, 13.198], [2.026, 0.361, 15.512], [2.088, 3.946, 12.647], [7.566, 0.572, 16.201], [1.219, 4.198, 14.202], [0.689, 6.294, 17.881], [9.223, 10.363, 16.317], [3.566, 1.063, 13.254], [5.005, 3.172, 15.078], [1.509, 2.26, 18.216], [1.922, 5.57, 15.033], [2.003, 6.148, 16.66], [6.363, 1.429, 14.676]]}, "structure_after_r2SCAN": {"cell_angstrom": [10.5, 10.5, 29.0], "elements": "O O O O Si O Si O O O O O Si O O Si Si Si O Si Si O O O Si O Si O O Si O O O Si O O O O O Si Si O O Si O O O O O Si Si O O O O O O Si Si O Si O O O Si Si O O Si O O Si O Hf Hf O O O O O O O O O O O O Hf O O Hf Hf O O O Hf Hf O O Hf O Hf Hf O Hf Hf Hf Hf O O Hf O Hf O O O O O O O O O O Hf O O O O Hf Hf Hf Hf O O O O Hf O Hf O O Hf O O O Al O Po O O Al O Al O O O Al O Al O O O O Al Po", "tags": "010011110010000101000110111100010010000011101100100010111111000110101101212112222211122112221222111211121121112222121111211121222112122222212111111111111111111111111", "positions_angstrom": [[7.958, 3.794, 7.837], [6.271, 8.511, 10.174], [5.118, 6.359, 5.536], [9.864, 5.05, 6.286], [3.061, 9.322, 9.803], [0.74, 2.89, 10.04], [2.921, 4.386, 11.278], [7.779, 0.407, 13.03], [9.252, 0.925, 7.988], [0.346, 1.408, 5.855], [4.51, 4.268, 11.726], [6.62, 9.999, 7.85], [1.799, 3.466, 8.799], [5.679, 4.941, 7.625], [5.818, 0.955, 5.678], [8.484, 7.693, 14.815], [1.825, 1.175, 6.532], [5.16, 8.393, 11.35], [1.164, 7.209, 6.743], [4.845, 2.131, 6.228], [5.746, 4.946, 5.993], [6.289, 3.644, 9.886], [4.513, 1.786, 10.838], [1.703, 10.051, 6.538], [3.921, 0.566, 11.728], [5.051, 0.279, 16.192], [8.773, 6.322, 12.171], [8.068, 4.908, 12.358], [5.318, 7.782, 7.866], [0.31, 5.913, 7.317], [3.46, 8.271, 6.192], [10.008, 3.988, 14.186], [8.858, 8.914, 9.017], [5.643, 9.071, 8.8], [3.725, 8.073, 10.588], [2.117, 8.838, 8.617], [7.311, 4.863, 5.528], [4.976, 3.59, 5.476], [1.847, 2.175, 7.82], [2.095, 8.552, 7.018], [9.538, 7.546, 9.612], [9.447, 8.981, 14.978], [7.753, 0.618, 10.233], [9.296, 1.217, 6.358], [8.278, 7.448, 13.206], [3.059, 3.789, 9.736], [4.357, 10.012, 9.117], [9.771, 6.56, 8.343], [8.531, 6.856, 10.65], [6.4, 3.652, 8.309], [5.002, 7.804, 6.266], [8.697, 2.614, 5.782], [0.465, 7.772, 10.421], [8.28, 0.032, 5.809], [10.284, 0.404, 10.296], [9.164, 2.313, 11.73], [2.267, 5.846, 10.977], [9.012, 0.036, 9.328], [7.796, 1.275, 11.716], [10.418, 6.099, 12.3], [6.719, 10.214, 6.213], [3.318, 1.574, 5.955], [5.481, 2.404, 7.738], [2.633, 10.443, 10.892], [0.203, 1.763, 11.11], [8.514, 4.124, 6.34], [5.031, 9.896, 11.959], [6.064, 8.851, 5.588], [5.446, 3.077, 11.126], [6.64, 2.428, 12.043], [1.253, 4.799, 8.05], [1.152, 6.866, 11.595], [6.441, 2.228, 21.439], [8.825, 9.596, 19.202], [7.906, 2.226, 22.832], [7.043, 9.287, 18.274], [10.254, 3.884, 19.693], [1.188, 5.728, 21.442], [1.188, 9.233, 21.439], [1.191, 2.231, 21.448], [9.164, 9.241, 21.241], [3.952, 7.482, 23.198], [7.751, 2.977, 14.474], [2.584, 9.82, 18.007], [6.433, 5.404, 16.526], [6.758, 3.974, 23.261], [3.915, 9.242, 21.242], [9.914, 2.187, 18.641], [3.99, 8.501, 14.432], [3.95, 3.98, 23.208], [5.328, 7.476, 21.732], [7.91, 5.725, 22.83], [2.618, 7.543, 19.295], [1.513, 7.481, 23.251], [9.166, 2.229, 21.249], [5.322, 0.478, 21.731], [6.55, 7.434, 17.393], [4.677, 8.323, 17.29], [5.066, 0.376, 19.458], [10.572, 0.481, 21.734], [10.411, 0.424, 19.628], [3.474, 9.507, 16.064], [4.12, 9.022, 19.134], [6.763, 7.476, 23.257], [3.676, 5.723, 19.218], [6.286, 0.93, 17.769], [7.91, 9.23, 22.828], [3.226, 2.622, 19.277], [8.15, 1.035, 18.72], [1.724, 2.706, 15.008], [2.66, 5.728, 22.828], [6.438, 9.228, 21.442], [2.659, 2.23, 22.836], [9.198, 3.98, 23.205], [2.34, 4.315, 19.467], [1.506, 0.478, 23.26], [4.265, 2.272, 17.658], [2.021, 7.692, 12.712], [9.864, 9.295, 17.528], [9.27, 4.039, 17.5], [9.197, 0.478, 23.206], [8.91, 6.225, 15.427], [5.223, 7.309, 19.564], [9.688, 5.684, 18.92], [6.755, 0.478, 23.257], [10.281, 7.663, 19.584], [3.948, 0.481, 23.204], [1.51, 3.982, 23.263], [10.575, 7.481, 21.729], [5.046, 3.849, 16.66], [1.13, 8.284, 18.098], [10.574, 3.978, 21.737], [8.036, 6.584, 18.427], [9.165, 5.731, 21.245], [9.202, 7.482, 23.198], [3.918, 5.726, 21.245], [2.659, 9.233, 22.826], [3.915, 2.233, 21.25], [5.322, 3.975, 21.736], [5.316, 7.207, 12.401], [6.439, 5.724, 21.446], [8.185, 4.439, 15.949], [2.116, 7.86, 16.357], [6.753, 2.796, 17.024], [7.101, 8.026, 15.622], [1.321, 1.64, 16.394], [3.552, 5.381, 17.134], [3.638, 6.794, 13.579], [0.941, 1.433, 12.485], [10.111, 1.287, 16.591], [2.03, 1.362, 13.861], [4.888, 4.056, 19.495], [8.761, 3.532, 13.105], [1.999, 0.309, 15.366], [2.083, 3.872, 12.542], [7.586, 0.48, 16.026], [1.221, 4.138, 14.079], [0.73, 6.208, 17.654], [9.238, 10.286, 16.112], [3.588, 1.073, 13.199], [5.03, 3.124, 14.901], [1.502, 2.163, 18.072], [1.95, 5.537, 14.826], [2.036, 6.09, 16.455], [6.354, 1.364, 14.565]]}, "run_times": ["melt and quench of 2 cells with the learned potential PET-MAD, 64 runs (165 atoms): 3,810 to 7,407 s each on 4 vCPUs (AMD EPYC).", "r²SCAN relaxation, 127 runs (165 atoms): 298 to 1,766 s each on 16 vCPUs (AMD EPYC, Intel Xeon).", "HSE06 single point, 4 runs (165 atoms): 636 to 881 s each on 16 vCPUs (AMD EPYC, Intel Xeon)."]}